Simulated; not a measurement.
{"formula": "C12H15CuN3O5", "space_group": "P-1", "property": "relaxed structure and formation energy", "method": {"name": "r²SCAN+rVV10", "program": "dft", "known_error": "On molecular and organic crystals with hydrogen in our tests, none with a Hubbard U, it put 14 formation energies 0.1 eV per atom below their measured enthalpies, and made volumes 5% too small, on average. Its competing phases and elements may have used any of our builds. Put on one zero, their energies agreed within 0.13 meV per atom in nine of ten, but about one magnetic run in fifty ended in another state."}, "notes": ["The hull is built from a list of measured and predicted phases of these elements, in the same method. Most of those were relaxed by a learned potential and then loosely by DFT, which in a few left the potential's cell as it was.", "In our tests the cohesive energies of 22 transition metals missed by 0.4 eV per atom on average, and a compound carries its elements' errors in proportion.", "The formation energy leaves out zero-point energy, which matters with so much hydrogen, and in our tests those of compounds rich in N–H bonds lay 0.06 to 0.19 eV per atom below their measured enthalpies.", "The cohesive energy is relative to free atoms, and not to free molecules.", "An organic compound can lie far above the hull and still keep, since its bonds change only over high barriers.", "The groups are judged by their atoms' distances, and leave out bonds to metals.", "A label such as N1 counts that element's sites, in the structure's order.", "The formation energy is relative to N₂ molecules, H₂ molecules, fcc Cu, graphite and O₂ molecules.", "Our list of phases has no other structure of this formula, so none was compared.", "r²SCAN binds monovalent Cu in oxides too weakly against divalent Cu and the metal, by about 0.1 eV for each Cu atom in our test against measurement. So it makes Cu₂O unstable against CuO and Cu, though the real one is stable.", "Without a U, the gap in r²SCAN+rVV10 of a compound with moments on an open d shell can be several times too narrow.", "r²SCAN+rVV10 can choose the wrong magnetic order, or give one to a crystal that really has none."], "caution": "Some of these results are doubtful; see the notes after them.", "structure": {"cell": {"a": 7.025, "b": 7.889, "c": 13.331, "alpha": 89.6, "beta": 94.96, "gamma": 97.57}, "sites": [["N", "2i", 0.0313, 0.2085, 0.0692], ["N", "2i", 0.1679, 0.8045, 0.3198], ["N", "2i", 0.2685, 0.5474, 0.9456], ["H", "2i", 0.034, 0.0704, 0.6197], ["H", "2i", 0.0537, 0.364, 0.4868], ["H", "2i", 0.1027, 0.5356, 0.1223], ["H", "2i", 0.0237, 0.767, 0.6882], ["H", "2i", 0.156, 0.615, 0.9309], ["H", "2i", 0.2486, 0.4897, 0.5597], ["H", "2i", 0.2125, 0.8227, 0.7858], ["H", "2i", 0.2432, 0.4844, 0.4276], ["H", "2i", 0.2036, 0.633, 0.7139], ["H", "2i", 0.2934, 0.9148, 0.0757], ["H", "2i", 0.3025, 0.1846, 0.7474], ["H", "2i", 0.3525, 0.6691, 0.251], ["H", "2i", 0.3783, 0.5947, 0.998], ["H", "2i", 0.3847, 0.0526, 0.1788], ["H", "2i", 0.4423, 0.1098, 0.0542], ["Cu", "2i", 0.3829, 0.9298, 0.4306], ["C", "2i", 0.0116, 0.1567, 0.6793], ["C", "2i", 0.0644, 0.6225, 0.1775], ["C", "2i", 0.1217, 0.3343, 0.8226], ["C", "2i", 0.1598, 0.2211, 0.7496], ["C", "2i", 0.1635, 0.1361, 0.083], ["C", "2i", 0.2047, 0.6961, 0.2495], ["C", "2i", 0.2079, 0.4084, 0.4939], ["C", "2i", 0.1762, 0.7663, 0.7114], ["C", "2i", 0.2838, 0.4027, 0.8977], ["C", "2i", 0.3165, 0.2568, 0.4977], ["C", "2i", 0.3307, 0.048, 0.0993], ["C", "2i", 0.2973, 0.8582, 0.6351], ["O", "2i", 0.2568, 0.1374, 0.4353], ["O", "2i", 0.2403, 0.8314, 0.5435], ["O", "2i", 0.4258, 0.3241, 0.9122], ["O", "2i", 0.4597, 0.2584, 0.5623], ["O", "2i", 0.4483, 0.9544, 0.6675]], "relaxed_in": "r²SCAN+rVV10", "before_relaxation": {"source": "a measured one from the Crystallography Open Database", "space_group": "P-1", "cell": {"a": 7.2, "b": 8.103, "c": 13.449, "alpha": 90.41, "beta": 96.33, "gamma": 96.12}, "sites": [["N", "2i", 0.0354, 0.2127, 0.0761], ["N", "2i", 0.1624, 0.8062, 0.319], ["N", "2i", 0.2649, 0.5443, 0.9451], ["H", "2i", 0.0378, 0.0758, 0.6348], ["H", "2i", 0.0763, 0.3649, 0.4777], ["H", "2i", 0.086, 0.5401, 0.1356], ["H", "2i", 0.0869, 0.7486, 0.6898], ["H", "2i", 0.176, 0.594, 0.934], ["H", "2i", 0.2285, 0.4563, 0.5595], ["H", "2i", 0.2398, 0.8293, 0.775], ["H", "2i", 0.2546, 0.4731, 0.4445], ["H", "2i", 0.2682, 0.6591, 0.7231], ["H", "2i", 0.2739, 0.9284, 0.0759], ["H", "2i", 0.2783, 0.1839, 0.7528], ["H", "2i", 0.3185, 0.6637, 0.2538], ["H", "2i", 0.351, 0.589, 0.987], ["H", "2i", 0.377, 0.0479, 0.1633], ["H", "2i", 0.4069, 0.0874, 0.0506], ["Cu", "2i", 0.3781, 0.9272, 0.43], ["C", "2i", 0.0122, 0.1526, 0.6828], ["C", "2i", 0.0578, 0.6198, 0.1812], ["C", "2i", 0.1231, 0.334, 0.8215], ["C", "2i", 0.1575, 0.2182, 0.7526], ["C", "2i", 0.1594, 0.1393, 0.0875], ["C", "2i", 0.1958, 0.694, 0.2524], ["C", "2i", 0.2093, 0.3991, 0.495], ["C", "2i", 0.2202, 0.7657, 0.7126], ["C", "2i", 0.2831, 0.4038, 0.8974], ["C", "2i", 0.3151, 0.2489, 0.5001], ["C", "2i", 0.3172, 0.0429, 0.0949], ["C", "2i", 0.3221, 0.8589, 0.635], ["O", "2i", 0.2546, 0.1298, 0.4408], ["O", "2i", 0.2589, 0.8325, 0.5453], ["O", "2i", 0.4241, 0.3281, 0.9121], ["O", "2i", 0.4593, 0.2527, 0.5626], ["O", "2i", 0.4651, 0.9577, 0.6654]]}}, "values": {"formation_energy_eV_per_atom": -0.348, "energy_above_hull_meV_per_atom": 187, "cohesive_energy_eV_per_atom": 4.8, "band_gap_eV": 1.45, "gap_is_direct": true, "least_direct_gap_eV": 1.45, "density_g_per_cm3": 1.57, "volume_Å3_per_atom": 10.13, "magnetic_order": "antiferromagnetic", "kind_of_order_is_decided_in_this_method": true, "net_moment_μB_per_formula_unit": 0.0, "covalent_groups_of_non_metals_per_formula_unit": {"C2H3N": 1, "C6H6N2O": 1, "C2H3O2": 2}, "dimensions_of_bonding": 0, "is_polar": false, "nearest_neighbours_Å": {"N–H": 1.01, "H–C": 1.08, "N–C": 1.15, "C–O": 1.24, "C–C": 1.39, "Cu–O": 1.96}, "neighbours": {"N1": "1 C at 1.15 Å", "N2": "2 C at 1.34 Å (119° apart) and 1 Cu at 2.16 Å", "N3": "2 H at 1.01 and 1.03 Å (119° apart) and 1 C at 1.33 Å", "H1, H2, H3, H4, H6, H7, H8, H9, H10, H11, H12, H14 and H15": "1 C at 1.08 to 1.09 Å", "H5": "1 N at 1.01 Å, facing 1 N at 2.04 Å (N–H···N 165°)", "H13": "1 N at 1.03 Å, facing 1 O at 1.80 Å (N–H···O 179°)", "Cu": "4 O (1 at 1.96, 1 at 1.97 and 2 at 1.98 Å), 1 N at 2.16 Å and 1 Cu at 2.53 Å [CuO₄N square pyramid]", "C1 and C6": "1 H at 1.09 Å, 1 N at 1.34 Å and 1 C at 1.39 Å (N–C–C 123°)", "C2 and C4": "1 H at 1.08 Å and 2 C at 1.39 Å (C–C–C 119°)", "C3": "3 C (2 at 1.39 and 1 at 1.50 Å)", "C5": "1 N at 1.15 Å and 1 C at 1.44 Å (N–C–C 179°)", "C7, C8 and C11": "3 H at 1.09 Å and 1 C at 1.44 to 1.50 Å", "C9": "1 O at 1.24 Å, 1 N at 1.33 Å (O–C–N 123°) and 1 C at 1.50 Å", "C10 and C12": "2 O at 1.26 to 1.27 Å (125° apart) and 1 C at 1.50 Å", "O1, O2, O4 and O5": "1 C at 1.26 to 1.27 Å and 1 Cu at 1.96 to 1.98 Å (C–O–Cu 119 to 124°)", "O3": "1 C at 1.24 Å"}, "lowest_mixture_of_other_formulas": [{"formula": "(NH4)2CO3·H2O", "space_group": "Pnma", "share_of_atoms": 0.472, "formation_energy_eV_per_atom": -0.855, "structure_is_from": "OQMD"}, {"formula": "C", "share_of_atoms": 0.306}, {"formula": "NH3·H2O", "space_group": "Pbca", "share_of_atoms": 0.194, "formation_energy_eV_per_atom": -0.675}, {"formula": "Cu", "share_of_atoms": 0.028}], "energy_above_that_mixture_meV_per_atom": 187}, "measured": ["The calculation began from the structure of COD 7013465 (Dalton Trans., 2003, doi:10.1039/b308446a)."], "notes_on_the_results": {"notes": ["DFT reaches this structure both by itself and after a learned potential has taken the relaxation's first steps. No distortion of lower symmetry was looked for, except any that an order of spins or orbitals brings, so the crystal may be unstable against one.", "Some of its opposed spins lie within one molecule or ion, so they may only be paired there, with no long-range order.", "Its volume ends 6% smaller than in the measured structure from which it began. The calculation leaves out thermal and zero-point expansion.", "The strongest bonds, judged by their lengths, form separate Cu₂C₂₀O₁₀N₄H₂₄ and C₂H₃N groups, and the shortest contact between those is H–O at 1.80 Å. That joins two of one kind of part, and not parts of different kinds. Between atoms other than H it is N–O at 2.82 Å.", "The band gap is direct, at the zone-boundary point k = (0.5, −0.5, 0). The valence bands are as high at the zone-boundary point k = (0.5, 0, 0), to within 0.01 eV. Here k is in the reciprocal axes of the conventional cell."]}, "run_times": {"relaxation_and_ground_state": ["The learned potential PET-MAD, first guess at the structure, which DFT may not use (72 atoms): 40 s on 4 vCPUs (Intel Xeon).", "r²SCAN+rVV10 single point, 27 runs: from 9 s (72 atoms, 24 k-points, light settings) to 49 s (144 atoms, 12 k-points, spin-polarised, light settings) on 16 vCPUs, summing to 12 min.", "r²SCAN+rVV10 relaxation, 6 runs (72 atoms, spin-polarised): from 17 s (18 k-points, 2 steps) to 91 s (12 k-points, 11 steps) on 16 vCPUs, summing to 6.5 min.", "r²SCAN+rVV10 single point with band energies, 2 runs (72 atoms, 60 k-points, spin-polarised): 1.8 min (bands at 59 k-points) and 2.9 min (bands at 62 k-points) on 16 vCPUs (AMD EPYC).", "Together these used 6.2 vCPU-hours."]}}